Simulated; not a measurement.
{"formula": "Hf8Ni21", "space_group": "P-1", "property": "orbital make-up of the electronic states", "method": {"name": "r²SCAN, with Löwdin's projections of the states", "program": "our DFT code", "known_error": "In our tests on 61 crystals, our DFT code and VASP agreed within 0.05 eV on a centre and 1 point on a share nine times in ten, but another choice of orbitals often changes a share by 10 to 60% of itself, and typically moves a centre by 0.1 eV, or by 0.3 for an early metal's d and 0.7 for a metal's p."}, "notes": ["Our DFT code projects the states on free atoms' orbitals, made orthogonal by Löwdin's method, and our own script averages over energy, so counts and shares are approximate.", "A shell's centre is the mean energy of the middle 80% of its filled states, over all its element's atoms, and its marks are the means around their 10% and 90% points. Its count includes its share of the bonds, so a formally empty shell has one too.", "Energies are from the Fermi level, and states are counted down to −12 eV, or −17 for Hf 5d. A shell may have gaps between its marks, so its centre is a mean and needn't be a level. Weight in a distant band can pull a mark far out, and the centre too.", "Densities of states are of both spins, and are converged to about 5%, except beside narrow peaks and in dips. Those at the Fermi level are averaged over about 0.1 eV, so beside a steep edge they take in its tail.", "The rest of the states lies in shells that aren't named, such as most elements' outer s, or in no orbital, as between the atoms. Most metals' empty p shells aren't projected on, so their neighbours' counts and shares take in part of that weight.", "These states are calculated without spin–orbit coupling, which would split Hf 5d."], "structure": {"cell": {"a": 6.365, "b": 7.943, "c": 8.456, "alpha": 75.13, "beta": 68.09, "gamma": 75.27}, "sites": [["Hf", "2i", 0.0695, 0.9044, 0.3148], ["Hf", "2i", 0.2481, 0.437, 0.0341], ["Hf", "2i", 0.2468, 0.56, 0.6081], ["Hf", "2i", 0.4325, 0.9629, 0.7534], ["Ni", "1a", 0, 0, 0], ["Ni", "2i", 0.0983, 0.2814, 0.8466], ["Ni", "2i", 0.0981, 0.7589, 0.8475], ["Ni", "2i", 0.1189, 0.5551, 0.3495], ["Ni", "2i", 0.1363, 0.2123, 0.3432], ["Ni", "2i", 0.2875, 0.8867, 0.5301], ["Ni", "2i", 0.3031, 0.2448, 0.5422], ["Ni", "2i", 0.3163, 0.0986, 0.0369], ["Ni", "2i", 0.318, 0.7437, 0.0482], ["Ni", "2i", 0.4841, 0.7077, 0.2747], ["Ni", "2i", 0.4847, 0.3828, 0.2446]], "relaxed_in": "r²SCAN", "starting_structure": "a calculated one from the Materials Project"}, "values": {"filled_shells": {"Hf 5d": {"electrons_per_atom": 3.2, "centre_eV": -2.95, "lower_mark_eV": -4.9, "upper_mark_eV": -0.7}, "Ni 3d": {"electrons_per_atom": 8.8, "centre_eV": -2.08, "lower_mark_eV": -3.7, "upper_mark_eV": -0.8}}, "states_at_the_fermi_level_per_eV_per_atom": 0.64, "mean_states_per_eV_per_atom_in_ranges_from_the_fermi_level": {"−1.5 to 0 eV": 1.64, "−0.3 to 0 eV": 0.66, "0 to 0.3 eV": 0.63, "0 to 1.5 eV": 0.57}, "shares_at_the_fermi_level_percent": {"Ni 3d": 57, "Hf 5d": 26, "the rest": 17}, "states_at_the_fermi_level_per_eV_per_atom_of_its_element": {"Hf 5d": 0.59, "Ni 3d": 0.5}}, "ground_state": {"method": "r²SCAN", "program": "our DFT code", "energy_above_hull_meV_per_atom": 45, "magnetic_order": "none"}, "notes_on_the_results": {"notes": ["Within 1.5 eV of the Fermi level the density of states, per eV and atom and averaged over about 0.1 eV, is highest (2.73) at −1.25 eV. Within 1.5 eV of the Fermi level it is lowest (0.48) at the upper end of that range."]}, "run_times": {"this_property": ["Our DFT code, r²SCAN single point with density of states (29 atoms, 150 k-points, 972-point k-mesh for the density of states): 12 min on 16 vCPUs (AMD EPYC)."]}}